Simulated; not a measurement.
{"formula": "SrB12H12", "space_group": "P31c", "property": "band gap", "method": {"name": "HSE06, without phonons or spin–orbit coupling, but for the values that name the coupling", "program": "dft"}, "notes": ["HSE06's band edges were sought on its k-mesh, at points where the ground state's bands lie at or near their edges, and where its own levels pointed to a narrower gap. So a place that symmetry doesn't fix is usually taken from those bands, and is only rough.", "Coordinates of k are in the reciprocal axes of the conventional cell."], "values": {"band_gap_eV": 7.11, "gap_type": "indirect", "valence_top_at": "near k = (0.32, −0.16, 0.18)", "conduction_bottom_at": "Γ", "least_direct_gap_eV": 7.16, "least_direct_gap_at": "Γ", "band_gap_with_spin_orbit_eV": 7.11}, "structure": {"cell": {"a": 7.039, "c": 11.436}, "sites": [["Sr", "2b", "1/3", "2/3", -0.0002], ["B", "6c", 0.0724, 0.4723, 0.3441], ["B", "6c", 0.137, 0.7327, 0.4003], ["B", "6c", 0.1721, 0.5451, 0.4888], ["B", "6c", 0.2128, 0.7084, 0.2552], ["H", "6c", 0.0005, 0.7801, 0.9217], ["H", "6c", 0.0614, 0.4585, 0.573], ["H", "6c", 0.1119, 0.4466, 0.8207], ["H", "6c", 0.1266, 0.7392, 0.1727]], "relaxed_in": "r²SCAN", "starting_structure": "a calculated one from the Materials Project"}, "ground_state": {"method": "r²SCAN", "program": "dft", "energy_above_hull_meV_per_atom": 0, "band_gap_eV": 6.38, "magnetic_order": "none"}, "notes_on_the_results": {"notes": ["Spin–orbit coupling doesn't change the gap in r²SCAN on this structure, and so is taken not to change HSE06's."], "on_the_method": {"known_error": "In our tests on 19 crystals other than halides to which it gave over 6 eV, HSE06 missed the measured gap, mostly an edge of absorption, by 0.65 eV on average, and was usually too narrow."}}, "run_times": {"this_property": ["HSE06 single point with band energies (50 atoms, 12 k-points, bands at 4 k-points): 39 s on 16 vCPUs (AMD EPYC).", "r²SCAN+SOC single point with band energies (50 atoms, 32 k-points, with a search for the band edges over many further k-points): 66 s on 16 vCPUs (AMD EPYC).", "Together these used 28 vCPU-minutes.", "Of these, the runs added for a study of the band edges with spin–orbit coupling (methods run: r²SCAN+SOC) used 18 vCPU-minutes.", "A calculation may also rest on runs that weren't added for it."]}}